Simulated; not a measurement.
{"formula": "Ca2Ni4IrGe3", "space_group": "P-4m2", "property": "relaxed structure and formation energy", "method": {"name": "r²SCAN", "program": "dft", "known_error": "On alloys and other crystals with few anions or none in our tests, it missed measured formation enthalpies by 0.05 eV per atom and volumes by 1.5% on average. Its competing phases and elements may have used any of our builds. Put on one zero, their energies agreed within 0.13 meV per atom in nine of ten, but about one magnetic run in fifty ended in another state."}, "notes": ["A learned potential took the relaxation's first steps, and DFT finished it. No distortion of lower symmetry was looked for, except any that an order of spins or orbitals brings, so the crystal may be unstable against one.", "The values with spin–orbit coupling rest on a further run, with no atom moved. All the others leave it out.", "The hull is built from a list of measured and predicted phases of these elements, in the same method. Most of those were relaxed by a learned potential and then loosely by DFT, which in a few left the potential's cell as it was.", "In our tests the cohesive energies of 22 transition metals missed by 0.4 eV per atom on average, and a compound carries its elements' errors in proportion.", "The states at the Fermi level are averaged over about 0.1 eV.", "A label such as Ni1 counts that element's sites, in the structure's order.", "The formation energy is relative to fcc Ca, ferromagnetic fcc Ni, fcc Ir and diamond Ge.", "Our list of phases has no other structure of this formula, so none was compared."], "values": {"formation_energy_eV_per_atom": -0.434, "energy_above_hull_meV_per_atom": 86, "cohesive_energy_eV_per_atom": 4.59, "band_gap_eV": 0.0, "states_at_fermi_level_per_eV_per_atom": 0.88, "unenhanced_sommerfeld_coefficient_mJ_per_K2_per_mol_of_atoms": 2.07, "density_g_per_cm3": 7.53, "volume_Å3_per_atom": 15.99, "magnetic_order": "none", "formation_energy_with_spin_orbit_eV_per_atom": -0.437, "band_gap_with_spin_orbit_eV": 0.0, "states_at_fermi_level_with_spin_orbit_per_eV_per_atom": 0.83, "dimensions_of_bonding": 3, "is_polar": false, "nearest_neighbours_Å": {"Ni–Ge": 2.35, "Ni–Ir": 2.43, "Ca–Ni": 3.05}, "neighbours": {"Ca": "8 Ni (4 at 3.05 and 4 at 3.19 Å), 6 Ge (4 at 3.09 and 2 at 3.20 Å) and 2 Ir at 3.20 Å [1 more Ge at 3.73 Å]", "Ni1 and Ni2": "4 Ge at 2.36 Å, 4 Ni at 2.84 Å and 4 Ca at 3.19 Å", "Ni3": "3 Ge (1 at 2.35 and 2 at 2.43 Å), 2 Ir at 2.43 Å and 4 Ca at 3.05 Å", "Ir": "4 Ni at 2.43 Å, 4 Ge at 2.84 Å and 4 Ca at 3.20 Å [distorted cuboctahedron]", "Ge1": "4 Ni at 2.43 Å, 4 Ir at 2.84 Å and 4 Ca at 3.20 Å [distorted cuboctahedron]", "Ge2": "5 Ni (1 at 2.35 and 4 at 2.36 Å) and 4 Ca at 3.09 Å"}, "shortest_distances_of_other_pairs_Å": {"Ge–Ge": 3.78}, "lowest_mixture_of_other_formulas": [{"formula": "Ca5Ni17Ge8", "space_group": "Amm2", "share_of_atoms": 0.6, "formation_energy_eV_per_atom": -0.421, "structure_is_from": "the Materials Project"}, {"formula": "Ca3Ir4Ge4", "space_group": "I-43m", "share_of_atoms": 0.257, "formation_energy_eV_per_atom": -0.747, "structure_is_from": "the Materials Project"}, {"formula": "CaNi3Ge2", "space_group": "P6_3/mmc", "share_of_atoms": 0.12, "formation_energy_eV_per_atom": -0.478, "structure_is_by_analogy": true}, {"formula": "Ca3Ir2Ge2", "space_group": "Pbcm", "share_of_atoms": 0.023, "formation_energy_eV_per_atom": -0.767, "structure_is_from": "Alexandria"}], "energy_above_that_mixture_meV_per_atom": 86}, "structure": {"cell": {"a": 4.012, "c": 9.929}, "sites": [["Ca", "2g", 0, 0.5, 0.2494], ["Ni", "1a", 0, 0, 0], ["Ni", "1b", 0.5, 0.5, 0], ["Ni", "2g", 0, 0.5, 0.6373], ["Ir", "1c", 0.5, 0.5, 0.5], ["Ge", "1d", 0, 0, 0.5], ["Ge", "2g", 0, 0.5, 0.8741]], "relaxed_in": "r²SCAN", "before_relaxation": {"source": "a calculated one from the Alexandria database", "space_group": "P-4m2", "cell": {"a": 4.013, "c": 10.192}, "sites": [["Ca", "2g", 0, 0.5, 0.2502], ["Ni", "1a", 0, 0, 0], ["Ni", "1b", 0.5, 0.5, 0], ["Ni", "2g", 0, 0.5, 0.6408], ["Ir", "1c", 0.5, 0.5, 0.5], ["Ge", "1d", 0, 0, 0.5], ["Ge", "2g", 0, 0.5, 0.8725]]}}, "notes_on_the_results": {"notes": ["Weak moments appear on a coarse mesh of k-points, but not on the finest."]}, "run_times": {"relaxation_and_ground_state": ["The learned potential PET-OMat, first guess at the structure, which DFT may not use (10 atoms): 10 s on 4 vCPUs (AMD EPYC).", "r²SCAN single point, 12 runs: from 16 s (10 atoms, 196 k-points, light settings) to 3.9 min (20 atoms, 100 k-points, spin-polarised, light settings) on 4 vCPUs (Intel Xeon), summing to 16 min.", "r²SCAN single point, 4 runs (spin-polarised): from 15 s (20 atoms, 128 k-points, light settings) to 62 s (10 atoms, 576 k-points) on 16 vCPUs, summing to 2.4 min.", "r²SCAN relaxation, 4 runs (10 atoms): from 16 s (256 k-points, spin-polarised, 6 steps) to 85 s (576 k-points, spin-polarised, 5 steps) on 16 vCPUs, summing to 2.6 min.", "r²SCAN single point with band energies (10 atoms, 294 k-points, bands at 148 k-points): 18 s on 16 vCPUs (Intel Xeon).", "r²SCAN single point with density of states (10 atoms, 147 k-points, 1,176-point k-mesh for the density of states): 49 s on 4 vCPUs (Intel Xeon).", "r²SCAN+SOC single point with density of states (10 atoms, 147 k-points, 1,176-point k-mesh for the density of states): 21 s on 16 vCPUs (AMD EPYC).", "Together these used 2.7 vCPU-hours."]}}